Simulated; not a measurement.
{"formula": "Cu2CoF6", "space_group": "P-1", "property": "orbital make-up of the electronic states", "method": {"name": "r²SCAN+U (U = 3 eV on Cu and 2.3 eV on Co), with Löwdin's projections of the states", "program": "our DFT code", "known_error": "In our tests on eleven compounds of Cr to Ni, VASP's U, which acts on other orbitals than our DFT code's, gave the d states 1 to 9 points more of the valence edge, in one made the lowest empty state another band's, and moved the d states' centre up by up to 0.4 eV and the anion's p down by up to 0.6 in the five where those were compared, while another choice of orbitals often changes a share by 10 to 60% of itself."}, "notes": ["Our DFT code projects the states on free atoms' orbitals, made orthogonal by Löwdin's method, and our own script averages over energy, so counts and shares are approximate.", "A shell's centre is the mean energy of the middle 80% of its filled states, over all its element's atoms, and its marks are the means around their 10% and 90% points. Its count includes its share of the bonds, so a formally empty shell has one too.", "What a shell has below the lowest energy that is counted, as in the 2s bands of N, O and F, is left out, so its count can be short.", "Energies are from the valence-band top, and states are counted down to −12 eV. A shell may have gaps between its marks, so its centre is a mean and needn't be a level. Weight in a distant band can pull a mark far out, and the centre too.", "The U lowers the filled states of the shell that it acts on and raises the empty ones, so these figures depend on its size.", "The shares of the highest filled and the lowest empty state are means over any states that are degenerate with them. Those within 0.3 eV can differ, since a flatter band nearby can outweigh that state.", "The rest of the states lies in shells that aren't named, such as most elements' outer s, or in no orbital, as between the atoms. Most metals' empty p shells aren't projected on, so their neighbours' counts and shares take in part of that weight.", "The remaining notes are on the crystal's structure and ground state.", "In our tests on five chlorides and bromides, the gap in r²SCAN with a U was up to 1.5 eV too narrow. We have tested no fluoride, whose gap may be several eV too narrow.", "r²SCAN+U can choose the wrong magnetic order, or give one to a crystal that really has none.", "Where Cu is beyond divalent, the gap and the moments can be false: r²SCAN with a U gave both to LaCuO₃, whose films are paramagnetic metals (Wang et al., arXiv:2504.07369, 2025).", "With a U, an order of the d orbitals can distort a crystal far more than it really does."], "caution": "The crystal's structure or ground state is in some doubt; see the notes after the results.", "values": {"filled_shells": {"Cu 3d": {"electrons_per_atom": 9.1, "centre_eV": -3.84, "lower_mark_eV": -6.3, "upper_mark_eV": -2.0}, "Co 3d": {"electrons_per_atom": 7.1, "centre_eV": -2.08, "lower_mark_eV": -5.4, "upper_mark_eV": 0.0}, "F 2p": {"electrons_per_atom": 5.7, "centre_eV": -3.95, "lower_mark_eV": -6.2, "upper_mark_eV": -1.9}}, "shares_within_0.3_eV_of_the_valence_band_top_percent": {"Co 3d": 84, "F 2p": 14, "Cu 3d": 1, "the rest": 1}, "shares_within_0.3_eV_of_the_conduction_band_bottom_percent": {"Cu 3d": 77, "F 2p": 19, "Co 3d": 1, "the rest": 3}, "shares_of_the_highest_filled_state_percent": {"Co 3d": 82, "F 2p": 16, "Cu 3d": 1, "the rest": 1}, "shares_of_the_lowest_empty_state_percent": {"Cu 3d": 79, "F 2p": 16, "Co 3d": 1, "the rest": 4}}, "structure": {"cell": {"a": 4.955, "b": 6.749, "c": 6.757, "alpha": 98.56, "beta": 102.58, "gamma": 103.27}, "sites": [["Cu", "2i", 0.1051, 0.0406, 0.2366], ["Cu", "2i", 0.3896, 0.7636, 0.9577], ["Co", "2i", 0.2541, 0.5975, 0.4043], ["F", "2i", 0.0709, 0.1859, 0.0105], ["F", "2i", 0.1398, 0.8609, 0.4148], ["F", "2i", 0.1653, 0.5813, 0.6971], ["F", "2i", 0.3347, 0.3022, 0.4174], ["F", "2i", 0.3563, 0.5848, 0.1372], ["F", "2i", 0.4268, 0.9913, 0.8136]], "relaxed_in": "r²SCAN+U (U = 3 eV on Cu and 2.3 eV on Co)", "starting_structure": "a calculated one from the Alexandria database"}, "ground_state": {"method": "r²SCAN+U", "program": "our DFT code", "energy_above_hull_meV_per_atom": 87, "magnetic_order": "antiferromagnetic", "kind_of_order_is_decided_in_this_method": false}, "notes_on_the_results": {"notes": ["The remaining notes are on the crystal's structure and ground state.", "The crystal's structure is within 0.1 Å of space group C2/c.", "The crystal's relaxation began in space group C2/c with 18 atoms in the primitive cell, and didn't keep that symmetry.", "The magnetic order is undecided, since the lowest states are too close to rank with confidence.", "The electrons with a U may settle in several states, and this is the lowest that a search found in this cell."]}, "run_times": {"this_property": ["Our DFT code, r²SCAN+U single point with density of states (36 atoms, 48 k-points, 486-point k-mesh for the density of states, spin-polarised): 7.2 min on 16 vCPUs (AMD EPYC)."]}}